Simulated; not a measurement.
{"formula": "LiScPdIn", "space_group": "F-43m", "property": "Bader charges", "method": {"name": "r²SCAN, with Bader's analysis of the density", "program": "our DFT code", "known_error": "In our tests on over 100 crystals, our DFT code's and VASP's mean charges of an element differed by 0.01 e in the median, and by about 0.3 e at most, in perchlorates, where our DFT code's match a calculation with all the electrons."}, "notes": ["A Bader charge is not an oxidation state: in a salt it's usually smaller, and in an alloy it also counts how the atoms share the space.", "Our own script averages the atoms' charges, and gives any maximum of the density on a bond between two like atoms of a non-metal or metalloid to those atoms.", "Electrons between the atoms, as in an electride, count as an atom's unless the density has a maximum there."], "structure": {"cell": {"a": 6.535}, "sites": [["Li", "4a", 0, 0, 0], ["Sc", "4c", 0.25, 0.25, 0.25], ["Pd", "4b", 0.5, 0.5, 0.5], ["In", "4d", 0.75, 0.75, 0.75]], "relaxed_in": "r²SCAN", "starting_structure": "a calculated one from the Open Quantum Materials Database"}, "values": {"mean_charges_e": {"Li": 0.83, "Sc": 1.52, "Pd": -1.74, "In": -0.61}, "mean_basin_volumes_Å3": {"Li": 3.5, "Sc": 12.4, "Pd": 27.4, "In": 26.4}}, "ground_state": {"method": "r²SCAN", "program": "our DFT code", "energy_above_hull_meV_per_atom": 0, "magnetic_order": "none"}, "run_times": {"this_property": ["Our DFT code, r²SCAN single point with Bader charges (4 atoms, 15×15×15 k-mesh): 23 s on 4 vCPUs (Intel Xeon)."]}}